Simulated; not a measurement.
{"formula": "Pd4PtAu7", "space_group": "P-3m1", "property": "relaxed structure and formation energy", "method": {"name": "r²SCAN", "program": "dft", "known_error": "On alloys and other crystals with few anions or none in our tests, it missed measured formation enthalpies by 0.05 eV per atom and volumes by 1.5% on average. Its competing phases and elements may have used any of our builds. Put on one zero, their energies agreed within 0.13 meV per atom in nine of ten, but about one magnetic run in fifty ended in another state."}, "notes": ["A learned potential took the relaxation's first steps, and DFT finished it. No distortion of lower symmetry was looked for, except any that an order of spins or orbitals brings, so the crystal may be unstable against one.", "The values with spin–orbit coupling rest on a further run, with no atom moved. All the others leave it out.", "The hull is built from a list of measured and predicted phases of these elements, in the same method. Most of those were relaxed by a learned potential and then loosely by DFT, which in a few left the potential's cell as it was.", "In our tests the cohesive energies of 22 transition metals missed by 0.4 eV per atom on average, and a compound carries its elements' errors in proportion.", "The states at the Fermi level are averaged over about 0.1 eV.", "A label such as Pd1 counts that element's sites, in the structure's order.", "The formation energy is relative to fcc Pd (ferromagnetic in r²SCAN, unlike the real metal; the moments lower that metal by about 10 meV per Pd atom), fcc Pt and fcc Au.", "Our list of phases has no other structure of this formula, so none was compared."], "structure": {"cell": {"a": 2.858, "c": 27.845}, "sites": [["Pd", "2d", "1/3", "2/3", 0.1661], ["Pd", "2d", "1/3", "2/3", 0.4176], ["Pt", "1a", 0, 0, 0], ["Au", "1b", 0, 0, 0.5], ["Au", "2c", 0, 0, 0.2481], ["Au", "2d", "1/3", "2/3", 0.6646], ["Au", "2d", "1/3", "2/3", 0.916]], "relaxed_in": "r²SCAN", "before_relaxation": {"source": "a calculated one from the Alexandria database", "space_group": "P-3m1", "cell": {"a": 2.891, "c": 28.169}, "sites": [["Pd", "2d", "1/3", "2/3", 0.166], ["Pd", "2d", "1/3", "2/3", 0.4176], ["Pt", "1a", 0, 0, 0], ["Au", "1b", 0, 0, 0.5], ["Au", "2c", 0, 0, 0.2482], ["Au", "2d", "1/3", "2/3", 0.6647], ["Au", "2d", "1/3", "2/3", 0.9162]]}}, "values": {"formation_energy_eV_per_atom": -0.052, "energy_above_hull_meV_per_atom": 46, "cohesive_energy_eV_per_atom": 3.89, "band_gap_eV": 0.0, "states_at_fermi_level_per_eV_per_atom": 0.49, "unenhanced_sommerfeld_coefficient_mJ_per_K2_per_mol_of_atoms": 1.16, "density_g_per_cm3": 16.85, "volume_Å3_per_atom": 16.42, "magnetic_order": "none", "formation_energy_with_spin_orbit_eV_per_atom": -0.06, "band_gap_with_spin_orbit_eV": 0.0, "states_at_fermi_level_with_spin_orbit_per_eV_per_atom": 0.49, "dimensions_of_bonding": 3, "is_polar": false, "nearest_neighbours_Å": {"Pd–Au": 2.82, "Pt–Pt": 2.86}, "neighbours": {"Pd1 and Pd2": "6 Au at 2.82 to 2.83 Å and 6 Pd at 2.86 Å [cuboctahedron]", "Pt": "6 Pt at 2.86 Å and 6 Au at 2.86 Å [cuboctahedron]", "Au1": "6 Pd at 2.83 Å and 6 Au at 2.86 Å [cuboctahedron]", "Au2 and Au3": "3 Pd at 2.82 Å and 9 Au at 2.86 to 2.94 Å [cuboctahedron]", "Au4": "3 Pd at 2.82 Å, 6 Au at 2.86 Å and 3 Pt at 2.86 Å [cuboctahedron]"}, "lowest_mixture_of_other_formulas": [{"formula": "Pd4Au7", "space_group": "P-1", "share_of_atoms": 0.917, "formation_energy_eV_per_atom": -0.107, "structure_is_by_analogy": true}, {"formula": "Pt", "share_of_atoms": 0.083}], "energy_above_that_mixture_meV_per_atom": 46}, "notes_on_the_results": {"notes": ["No lower state came from starting with parallel or opposed spins. The first, coarse run had moments, which died in the relaxation."]}, "run_times": {"relaxation_and_ground_state": ["The learned potential PET-MAD, first guess at the structure, which DFT may not use (12 atoms): 12 s on 4 vCPUs (Intel Xeon).", "r²SCAN single point, 7 runs (12 atoms): from 17 s (144 k-points, light settings) to 43 s (576 k-points) on 4 vCPUs (Intel Xeon), summing to 2.9 min.", "r²SCAN single point, 3 runs (24 atoms, spin-polarised, light settings): from 14 s (72 k-points) to 25 s (144 k-points) on 16 vCPUs, summing to 59 s.", "r²SCAN relaxation, 2 runs (12 atoms, 225 k-points, spin-polarised): 18 s (4 steps) and 32 s (5 steps) on 16 vCPUs (Intel Xeon).", "r²SCAN single point with band energies (12 atoms, 392 k-points, bands at 122 k-points): 13 s on 16 vCPUs (AMD EPYC).", "r²SCAN single point with density of states (12 atoms, 144 k-points, 1,152-point k-mesh for the density of states): 9 s on 16 vCPUs (AMD EPYC).", "r²SCAN+SOC single point with density of states (12 atoms, 144 k-points, 1,152-point k-mesh for the density of states): 27 s on 16 vCPUs (AMD EPYC).", "Together these used 54 vCPU-minutes."]}}